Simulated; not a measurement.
{"formula": "Ca2Zn7", "space_group": "R-3m", "property": "optical response and colour of a metal", "method": {"name": "r²SCAN", "program": "dft", "known_error": "In our tests on 21 metals, its reflectance near 633 nm missed the measured one by 4 percentage points in the median, but by 19 to 28 in copper, TiN and AuAl₂, and in an earlier test by 38 in VN."}, "notes": ["The spectrum is that of independent particles, without local fields or spin–orbit coupling. The free electrons' damping isn't calculated, but taken as 0.1 eV. The transitions between bands are smeared by 0.1 eV, and their lifetimes, which would smooth peaks and dips, are left out.", "A reflectance is a flat surface's at normal incidence, and the colour is that of its mirror reflection in daylight. They and ε are means over polarisations. The film is free-standing and has that mean ε, and the sunlight is AM1.5G. The sphere is far smaller than the wavelength, and a value for a range is a mean over photon energy.", "The lowest plasmon is taken as the first energy at which ε₁ rises through zero with an ε₂ under 2, or under 5 if that zero is sharp. The strongest peak of energy loss can lie far higher. Over 8 eV ε₁ often grazes zero, so the plasmon can be many eV wide, and another zero could have counted. Its energy hasn't been tested against measurement."], "structure": {"cell": {"a": 5.4, "c": 38.175}, "sites": [["Ca", "6c", 0, 0, 0.3491], ["Ca", "6c", 0, 0, 0.4468], ["Zn", "3a", 0, 0, 0], ["Zn", "6c", 0, 0, 0.112], ["Zn", "6c", 0, 0, 0.2208], ["Zn", "9d", 0.5, 0, 0.5], ["Zn", "18h", 0.1653, 0.8347, 0.724]], "relaxed_in": "r²SCAN", "starting_structure": "a calculated one from the Alexandria database"}, "values": {"unscreened_plasma_energy_of_free_electrons_eV": 4.76, "least_unscreened_plasma_energy_over_polarisations_eV": 3.75, "polarisation_of_plasmon_and_onset": "across c", "lowest_plasmon_eV": 11.7, "interband_onset_eV": null, "reflectance_percent": {"450 nm": 64, "550 nm": 62, "633 nm": 70, "650 nm": 71}, "permittivity_at_633_nm": {"ε1": -13, "ε2": 16}, "interband_ε2": {"0.5 eV": 145, "0.75 eV": 55, "1 eV": 35, "1.25 eV": 26, "1.5 eV": 25, "2 eV": 15, "3 eV": 9.8, "5 eV": 5.3}, "plasmonic_quality_−ε1/ε2_at_633_nm": 0.85, "colour_CIELAB": {"L*": 84, "a*": 4, "b*": 0, "C*": 4}, "sunlight_absorbed_by_an_opaque_piece_percent": 28, "daylight_through_a_10_nm_film_percent": 27, "width_of_hyperbolic_range_eV": 0.0, "absorption_of_a_small_sphere_in_water_um2_per_um3": {"400 to 700 nm": 17, "700 to 1350 nm": 3.8}, "mean_interband_ε2_from_800_to_2500_nm": 46}, "ground_state": {"method": "r²SCAN", "program": "dft", "energy_above_hull_meV_per_atom": 6, "magnetic_order": "none"}, "notes_on_the_results": {"notes": ["The free electrons' plasma energy is 4.76 eV (5.2 across c and 3.8 along c). The plasmon is given for light polarised across c, where the crystal conducts best. With the transitions between bands, the lowest plasmon lies at 11.70 eV, where that polarisation's ε₁ rises through zero and ε₂, with the free electrons' part, is 0.58.", "For light polarised across c, the ε₂ of the transitions between bands is already over 1 at 0.3 eV, the lowest energy that is looked at, so no onset is given. A clear window, in which it stays under 1 just above the plasmon, is looked for only where the plasmon lies under 5 eV.", "At 633 nm, depending on the polarisation, it reflects 68% across c and 74% along c, a contrast of 7 points by the unrounded values.", "The absorption of a small sphere of it in water has no strong, clear peak between 0.5 and 5 eV, but rises to 100 μm² per μm³ by 5 eV. The sphere's plasmon needs ε₁ near −3.5 and a small ε₂."]}, "run_times": {"this_property": ["r²SCAN single point with independent-particle optics (18 atoms, 242 k-points, 121-point k-mesh for the optics, 221 bands, k·p interpolation between the k-points): 45 s on 16 vCPUs (Intel Xeon)."]}}